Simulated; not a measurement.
{"formula": "Zr8Co2Pt", "space_group": "C2/m", "property": "electric field gradients and quadrupole couplings", "method": {"name": "r²SCAN", "program": "dft", "known_error": "These runs use's own PAW data, which differ from the ground state's."}, "notes": ["The gradients are for atoms at rest. Vzz is the tensor's principal value of largest size. A coupling is the size of eQVzz/h, for the isotope's tabulated quadrupole moment Q (Stone, IAEA, INDC(NDS)-0833, 2021). A site's number counts its element's sites in the structure's order.", "Spin–orbit coupling is left out, which can move the gradients at and beside Pt. In our tests it moved some heavy elements' by next to nothing, and Bi's in Bi₂Se₃ by over half.", "We haven't compared a gradient at Pt with measurement, so the known error doesn't cover it.", "The remaining notes are on the crystal's structure and ground state.", "r²SCAN puts the magnetic metals Cr, Fe and Co too low in energy beside many of their compounds, so one that has been made can seem unstable, most of all where that element is among its competing phases."], "caution": "Some of these results are doubtful; see the notes after them.", "values": {"sites": {"Zr1": {"Vzz_1e21_V_per_m2": -5.16, "asymmetry": 0.58, "isotope": "91Zr", "quadrupole_coupling_size_MHz": 22.0, "highest_NQR_line_MHz": 6.23}, "Zr2": {"Vzz_1e21_V_per_m2": -6.28, "asymmetry": 0.14, "isotope": "91Zr", "quadrupole_coupling_size_MHz": 26.7, "highest_NQR_line_MHz": 7.98}, "Zr3": {"Vzz_1e21_V_per_m2": -8.13, "asymmetry": 0.53, "isotope": "91Zr", "quadrupole_coupling_size_MHz": 34.6, "highest_NQR_line_MHz": 9.89}, "Zr4": {"Vzz_1e21_V_per_m2": 4.23, "asymmetry": 0.87, "isotope": "91Zr", "quadrupole_coupling_size_MHz": 18.0, "highest_NQR_line_MHz": 4.86}, "Co": {"Vzz_1e21_V_per_m2": 5.18, "asymmetry": 0.7, "isotope": "59Co", "quadrupole_coupling_size_MHz": 52.7, "highest_NQR_line_MHz": 10.7}, "Pt": {"Vzz_1e21_V_per_m2": -10.7, "asymmetry": 0.26, "Vzz_axis": "at 56° to its shortest bond (to Zr)"}}}, "structure": {"cell": {"a": 16.799, "b": 4.637, "c": 6.042, "beta": 110.3}, "sites": [["Zr", "4i", 0.0936, 0, 0.4816], ["Zr", "4i", 0.1788, 0, 0.0145], ["Zr", "4i", 0.2983, 0, 0.6491], ["Zr", "4i", 0.4688, 0, 0.2281], ["Co", "4i", 0.3319, 0, 0.2619], ["Pt", "2a", 0, 0, 0]], "relaxed_in": "r²SCAN", "starting_structure": "a calculated one from the Alexandria database"}, "ground_state": {"method": "r²SCAN", "program": "dft", "energy_above_hull_meV_per_atom": 86, "magnetic_order": "none"}, "notes_on_the_results": {"notes": ["By Löwdin's projections in the DFT code, Pt's d orbitals hold 8.90 electrons, and dxy + dx²−y² − (dxz + dyz)/2 − dz² is +0.03, with z along the axis of Vzz. These counts move charge from anions to cations, so they compare only between sites with like neighbours, and to about 0.03 electron. A positive imbalance makes Vzz more positive, but uneven p orbitals, which aren't counted, often outweigh it.", "The gradient at Pt is what is left of large parts that cancel.", "At Zr1, Zr2, Zr3, Zr4 and Co, a coarser mesh of k-points may change the gradient by up to a quarter, or by 0.04 × 10²¹ V/m² where it is small.", "Where the asymmetry is near 1, Vzz's sign and axis say little."]}, "run_times": {"this_property": ["r²SCAN single point with electric field gradients (11 atoms, 960 k-points): 2.2 min on 4 vCPUs (Intel Xeon).", "r²SCAN single point with electric field gradients on a coarser k-mesh as a check (11 atoms, 384 k-points): 38 s on 4 vCPUs (Intel Xeon).", "r²SCAN single point (11 atoms, 384 k-points): 40 s on 16 vCPUs (Intel Xeon).", "Together these used 22 vCPU-minutes."]}}